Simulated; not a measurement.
{"formula": "V6Ge2P", "space_group": "P-62m", "property": "magnetic moments under pressure", "method": {"name": "r²SCAN, from cells of slightly less and more volume with the shape and atoms relaxed, at 0 K", "program": "dft", "known_error": "In our tests of r²SCAN on three strongly magnetic metals, the net moment's fall with pressure was within 12% of the measured one in two of them, but three times too small in YFe₂, and in 29 crystals whose d ln m/d ln V was 1 or more, another meta-GGA found no magnetic order in half, and typically differed by a factor of two in the rest."}, "notes": ["r²SCAN can give V, Cr or Mn moments that are too large, or that the real metal lacks, and may then make it far too soft. In one test, on ten metals in which a third or more of the atoms were of those elements and had at least 1 μB, three bulk moduli were 24 to 43% below the measured ones, and the rest within 18%.", "The remaining notes are on the crystal's structure and ground state.", "r²SCAN can give a metal moments that are too large, or that the real one lacks, and can choose the wrong order."], "structure": {"cell": {"a": 6.698, "c": 3.166}, "sites": [["V", "3f", 0.2545, 0, 0], ["V", "3g", 0.6201, 0, 0.5], ["Ge", "2c", "1/3", "2/3", 0], ["P", "1b", 0, 0, 0.5]], "relaxed_in": "r²SCAN", "starting_structure": "a guess, made by putting other elements into another crystal's structure, and relaxing or resizing it with learned potentials"}, "values": {"log_moment_slope_with_log_volume": 6.6, "hydrostatic_bulk_modulus_GPa": 121}, "ground_state": {"method": "r²SCAN", "program": "dft", "energy_above_hull_meV_per_atom": 18, "magnetic_order": "ferrimagnetic"}, "notes_on_the_results": {"notes": ["With 2% less and more volume (steps of 0.02 in ln V), and the shape and atoms relaxed, in the same magnetic order, the pressure changes by +2.49 and −2.34 GPa, which is a bulk modulus of 121 GPa. Each 1% of volume changes a by 0.31% and c by 0.38%.", "The integral of the spin density's size, which is 0.86 μB per atom, changes by −14.49% when squeezed and by +11.89% when stretched, so d ln m/d ln V is 6.60. The net moment changes by +0.130 and −0.088 μB per formula unit."]}, "run_times": {"this_property": ["r²SCAN relaxation in a fixed cell, 5 runs (9 atoms, 1,024 k-points, spin-polarised): from 20 s (1 step) to 56 s (4 steps) on 16 vCPUs (AMD EPYC), summing to 3.0 min."]}}